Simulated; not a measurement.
{"formula": "In(NO3)3", "space_group": "Cc", "property": "band gap", "method": {"name": "HSE06, without phonons or spin–orbit coupling, but for the values that name the coupling", "program": "dft"}, "notes": ["The nitrate ion also absorbs light near 4.1 eV, by an excitation within the ion, which a band gap leaves out (in water at 303 nm: Holliman et al., 2017, Sci. Rep. 7, 11105)."], "caution": "The crystal's structure or ground state is in some doubt; see the notes after the results.", "structure": {"cell": {"a": 13.713, "b": 7.641, "c": 8.842, "beta": 122.23}, "sites": [["In", "4a", 0, 0.2292, 0], ["N", "4a", 0.0294, 0.4918, 0.7616], ["N", "4a", 0.2309, 0.162, 0.1845], ["N", "4a", 0.4321, 0.4388, 0.6996], ["O", "4a", 0.0424, 0.3321, 0.8116], ["O", "4a", 0.0559, 0.3864, 0.3635], ["O", "4a", 0.1615, 0.0593, 0.0649], ["O", "4a", 0.1908, 0.2958, 0.2156], ["O", "4a", 0.3361, 0.1312, 0.2678], ["O", "4a", 0.3648, 0.3312, 0.5858], ["O", "4a", 0.4074, 0.5103, 0.8023], ["O", "4a", 0.4879, 0.0118, 0.5952], ["O", "4a", 0.5246, 0.4723, 0.7075]], "relaxed_in": "r²SCAN", "starting_structure": "a calculated one from the Alexandria database"}, "values": {"band_gap_eV": 5.3, "gap_type": "direct", "valence_top_at": "Γ", "conduction_bottom_at": "Γ", "least_direct_gap_eV": 5.3, "band_gap_with_spin_orbit_eV": 5.3}, "ground_state": {"method": "r²SCAN", "program": "dft", "energy_above_hull_meV_per_atom": 0, "band_gap_eV": 3.82, "magnetic_order": "none"}, "notes_on_the_results": {"notes": ["Spin–orbit coupling doesn't change the gap in r²SCAN on this structure, and so is taken not to change HSE06's.", "The remaining notes are on the crystal's structure and ground state.", "The crystal's relaxation moved far from the starting structure."], "on_the_method": {"known_error": "In our tests on crystals other than halides to which it gave 4 to 6 eV, HSE06 missed 14 measured band gaps by 0.4 eV on average, nearly always too narrow, and 28 edges of absorption by as much, either way."}}, "run_times": {"this_property": ["HSE06 single point with band energies (26 atoms, 16 k-points, bands at 4 k-points): 37 s on 16 vCPUs (AMD EPYC).", "r²SCAN+SOC single point with band energies (26 atoms, 3×3×3 k-mesh, with a search for the band edges over many further k-points): 93 s on 16 vCPUs (AMD EPYC).", "Together these used 35 vCPU-minutes.", "Of these, the runs added for a study of the band edges with spin–orbit coupling (methods run: r²SCAN+SOC) used 25 vCPU-minutes.", "A calculation may also rest on runs that weren't added for it."]}}